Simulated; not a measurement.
{"formula": "SrFe2F6", "space_group": "C2/m", "property": "electric field gradients and quadrupole couplings", "method": {"name": "r²SCAN+U (U = 2.5 eV on Fe)", "program": "dft", "known_error": "In our tests on 74 crystals, none a known magnet or with a U, 83 quadrupole couplings lay typically 10% from the measured ones, but small ones can be far off, and in four salts with nearly degenerate d orbitals Fe's Mössbauer splittings were mostly 1.6 to 3 times too large."}, "notes": ["The gradients are for atoms at rest. Vzz is the tensor's principal value of largest size. A coupling is the size of eQVzz/h, for the isotope's tabulated quadrupole moment Q (Stone, IAEA, INDC(NDS)-0833, 2021). A site's number counts its element's sites in the structure's order.", "The gradients are those of the magnetic state, whose order, uneven filling of the orbitals or slight distortion can give a site a gradient or an asymmetry that the structure's symmetry forbids. Where it makes a site's atoms differ, the largest is given. An NQR line leaves out the hyperfine field of that order, which would split it.", "The remaining notes are on the crystal's structure and ground state.", "In our tests on five chlorides and bromides, the gap in r²SCAN with a U was up to 1.5 eV too narrow. We have tested no fluoride, whose gap may be several eV too narrow.", "r²SCAN+U can choose the wrong magnetic order, or give one to a crystal that really has none."], "caution": "The crystal's structure or ground state is in some doubt; see the notes after the results.", "values": {"sites": {"Sr": {"Vzz_1e21_V_per_m2": 6.7, "asymmetry": 0.59, "Vzz_axis": "at 80° to its shortest bond (to F)", "isotope": "87Sr", "quadrupole_coupling_size_MHz": 49.4, "highest_NQR_line_MHz": 8.0}, "Fe": {"Vzz_1e21_V_per_m2": 16.3, "asymmetry": 0.01}, "F1": {"Vzz_1e21_V_per_m2": -4.78, "asymmetry": 0.52}, "F2": {"Vzz_1e21_V_per_m2": 3.87, "asymmetry": 0.76}, "F3": {"Vzz_1e21_V_per_m2": 4.02, "asymmetry": 0.2}}}, "structure": {"cell": {"a": 10.502, "b": 4.144, "c": 7.421, "beta": 120.88}, "sites": [["Sr", "2a", 0, 0, 0], ["Fe", "4i", 0.1758, 0, 0.5911], ["F", "4i", 0.0166, 0, 0.6858], ["F", "4i", 0.2759, 0, 0.3984], ["F", "4i", 0.3495, 0, 0.8787]], "relaxed_in": "r²SCAN+U (U = 2.5 eV on Fe)", "starting_structure": "a calculated one from the Alexandria database"}, "ground_state": {"method": "r²SCAN+U", "program": "dft", "energy_above_hull_meV_per_atom": 49, "magnetic_order": "antiferromagnetic"}, "notes_on_the_results": {"notes": ["The remaining notes are on the crystal's structure and ground state.", "The electrons with a U may settle in several states, and this is the lowest that a search found in this cell."]}, "run_times": {"this_property": ["r²SCAN+U single point with electric field gradients (18 atoms, 144 k-points, spin-polarised): 44 s on 16 vCPUs (AMD EPYC)."]}}